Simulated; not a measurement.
{"formula": "Na3Y2ScTe6", "space_group": "C2/m", "property": "relaxed structure and formation energy", "method": {"name": "r²SCAN+rVV10", "program": "dft"}, "notes": ["A learned potential took the relaxation's first steps, and DFT finished it. No distortion of lower symmetry was looked for, except any that an order of spins or orbitals brings, so the crystal may be unstable against one.", "The values with spin–orbit coupling rest on a further run, with no atom moved. All the others leave it out.", "The hull is built from a list of measured and predicted phases of these elements, in the same method. Most of those were relaxed by a learned potential and then loosely by DFT, which in a few left the potential's cell as it was.", "In our tests the cohesive energies of 22 transition metals missed by 0.4 eV per atom on average, and a compound carries its elements' errors in proportion.", "A label such as Na1 counts that element's sites, in the structure's order.", "The formation energy is relative to bcc Na, hcp Y (ferromagnetic in r²SCAN+rVV10, unlike the real metal; the moments lower that metal by about 40 meV per Y atom), hcp Sc (ferromagnetic in r²SCAN+rVV10, unlike the real metal; the moments lower that metal by about 40 meV per Sc atom) and trigonal Te.", "Our list of phases has no other structure of this formula, so none was compared.", "The gap in r²SCAN+rVV10 is typically 20 to 30% too narrow, by our tests.", "With spin–orbit coupling a gap in r²SCAN+rVV10 is usually too narrow, so it needn't be nearer the real one than the gap without."], "values": {"formation_energy_eV_per_atom": -1.516, "energy_above_hull_meV_per_atom": 5, "cohesive_energy_eV_per_atom": 4.13, "band_gap_eV": 1.27, "gap_is_direct": false, "least_direct_gap_eV": 1.92, "density_g_per_cm3": 4.84, "volume_Å3_per_atom": 30.24, "magnetic_order": "none", "formation_energy_with_spin_orbit_eV_per_atom": -1.508, "band_gap_with_spin_orbit_eV": 0.99, "least_direct_gap_with_spin_orbit_eV": 1.64, "dimensions_of_bonding": 3, "is_polar": false, "nearest_neighbours_Å": {"Sc–Te": 2.97, "Y–Te": 3.07, "Na–Te": 3.17}, "neighbours": {"Na1": "6 Te (4 at 3.17 and 2 at 3.27 Å) [NaTe₆ octahedron, angles 83 to 97°]", "Na2": "6 Te (2 at 3.17, 2 at 3.20 and 2 at 3.24 Å) [NaTe₆ octahedron, angles 82 to 96°]", "Y": "6 Te (4 at 3.07 and 2 at 3.08 Å) [YTe₆ octahedron]", "Sc": "6 Te at 2.97 Å [ScTe₆ octahedron]", "Te1": "1 Sc at 2.97 Å, 2 Y at 3.07 Å and 3 Na (2 at 3.20 and 1 at 3.27 Å)", "Te2": "1 Sc at 2.97 Å, 2 Y at 3.07 and 3.08 Å and 3 Na (2 at 3.17 and 1 at 3.24 Å)"}, "lowest_mixture_of_other_formulas": [{"formula": "NaYTe2", "space_group": "R-3m", "share_of_atoms": 0.667, "formation_energy_eV_per_atom": -1.577, "structure_is_by_analogy": true}, {"formula": "NaScTe2", "space_group": "R-3m", "share_of_atoms": 0.333, "formation_energy_eV_per_atom": -1.409, "structure_is_by_analogy": true}], "energy_above_that_mixture_meV_per_atom": 5}, "structure": {"cell": {"a": 7.511, "b": 13.015, "c": 7.834, "beta": 108.65}, "sites": [["Na", "2a", 0, 0, 0], ["Na", "4g", 0, 0.3297, 0], ["Y", "4h", 0, 0.1661, 0.5], ["Sc", "2d", 0, 0.5, 0.5], ["Te", "4i", 0.2555, 0, 0.7316], ["Te", "8j", 0.238, 0.3388, 0.7313]], "relaxed_in": "r²SCAN+rVV10", "before_relaxation": {"source": "a calculated one from the Alexandria database", "space_group": "C2/m", "cell": {"a": 7.564, "b": 13.104, "c": 7.969, "beta": 108.49}, "sites": [["Na", "2a", 0, 0, 0], ["Na", "4g", 0, 0.3293, 0], ["Y", "4h", 0, 0.166, 0.5], ["Sc", "2d", 0, 0.5, 0.5], ["Te", "4i", 0.255, 0, 0.7284], ["Te", "8j", 0.2367, 0.339, 0.7279]]}}, "notes_on_the_results": {"notes": ["Through its 6 Te, each Na shares edges with 6 Na, 4 Y and 2 Sc, and corners with 4 Y and 2 Sc. Through its 6 Te, Y shares edges with 6 Na, 3 Y and 3 Sc, and corners with 6 Na. Through its 6 Te, Sc shares edges with 6 Na and 6 Y, and corners with 6 Na.", "No moments survive from a start with parallel spins.", "The band gap is indirect, from Γ to the zone-boundary point k = (0, 1, 0). The least direct gap lies at a point near k = (0, 0.73, 0). Here k is in the reciprocal axes of the conventional cell."], "on_the_method": {"known_error": "On compounds with a large volume per atom in our tests, it missed measured formation enthalpies by 0.06 eV per atom and volumes by 1.7% on average. Its competing phases and elements may have used any of our builds. Put on one zero, their energies agreed within 0.13 meV per atom in nine of ten, but about one magnetic run in fifty ended in another state."}}, "run_times": {"relaxation_and_ground_state": ["The learned potential PET-MAD, first guess at the structure, which DFT may not use (12 atoms): 18 s on 4 vCPUs (AMD EPYC).", "r²SCAN+rVV10 single point, 2 runs (12 atoms, 3×3×3 k-mesh): 19 s and 38 s (spin-polarised) on 4 vCPUs (Intel Xeon).", "r²SCAN+rVV10 single point (12 atoms, 108 k-points): 16 s on 16 vCPUs (Intel Xeon).", "r²SCAN+rVV10 relaxation (12 atoms, 3×3×3 k-mesh, 4 steps): 10 s on 16 vCPUs (Intel Xeon).", "r²SCAN+rVV10 single point with band energies, 3 runs (12 atoms, 3×3×3 k-mesh): from 5 s (bands at 30 k-points) to 13 s (bands at 47 k-points) on 16 vCPUs, summing to 31 s.", "r²SCAN+rVV10+SOC single point with band energies, 2 runs (12 atoms, 3×3×3 k-mesh): 8 s (with a search for the band edges over many further k-points) and 31 s (bands at 11 k-points) on 16 vCPUs.", "Together these used 31 vCPU-minutes."]}}